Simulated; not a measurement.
{"formula": "Rb2Zn3ScF12", "space_group": "R-3m", "property": "relaxed structure and formation energy", "method": {"name": "r²SCAN", "program": "dft", "known_error": "On oxides and halides in our tests, it missed measured formation enthalpies by 0.07 eV per atom and volumes by 1% on average. Its competing phases and elements may have used any of our builds. Put on one zero, their energies agreed within 0.13 meV per atom in nine of ten, but about one magnetic run in fifty ended in another state."}, "notes": ["A learned potential took the relaxation's first steps, and DFT finished it. No distortion of lower symmetry was looked for, except any that an order of spins or orbitals brings, so the crystal may be unstable against one.", "The hull is built from a list of measured and predicted phases of these elements, in the same method. Most of those were relaxed by a learned potential and then loosely by DFT, which in a few left the potential's cell as it was.", "In our tests the cohesive energies of 22 transition metals missed by 0.4 eV per atom on average, and a compound carries its elements' errors in proportion.", "The states at the Fermi level are averaged over about 0.1 eV.", "A label such as F1 counts that element's sites, in the structure's order.", "The formation energy is relative to bcc Rb, hcp Zn, hcp Sc (ferromagnetic in r²SCAN, unlike the real metal; the moments lower that metal by about 40 meV per Sc atom) and F₂ molecules.", "Our list of phases has no other structure of this formula, so none was compared."], "caution": "Some of these results are doubtful; see the notes after them.", "values": {"formation_energy_eV_per_atom": -2.954, "energy_above_hull_meV_per_atom": 10, "cohesive_energy_eV_per_atom": 4.09, "band_gap_eV": 0.0, "states_at_fermi_level_per_eV_per_atom": 0.2, "unenhanced_sommerfeld_coefficient_mJ_per_K2_per_mol_of_atoms": 0.48, "density_g_per_cm3": 3.79, "volume_Å3_per_atom": 15.58, "magnetic_order": "none", "dimensions_of_bonding": 3, "is_polar": false, "nearest_neighbours_Å": {"Zn–F": 1.93, "Sc–F": 2.01, "Rb–F": 3.11}, "neighbours": {"Rb": "15 F at 3.11 to 3.64 Å [3 more F at 4.06 Å]", "Zn": "6 F (4 at 1.93 and 2 at 2.04 Å) [ZnF₆ octahedron, angles 85 to 95°]", "Sc": "6 F at 2.01 Å [ScF₆ octahedron, angles 87 to 93°]", "F1": "2 Zn at 1.93 Å (139° apart) and 2 Rb at 3.11 and 3.54 Å", "F2": "1 Sc at 2.01 Å, 1 Zn at 2.04 Å (Sc–F–Zn 134°) and 3 Rb (1 at 3.22 and 2 at 3.64 Å)"}, "shortest_distances_of_other_pairs_Å": {"Zn–Zn": 3.62, "Zn–Sc": 3.73}, "lowest_mixture_of_other_formulas": [{"formula": "RbZn2F6", "space_group": "Pnma", "share_of_atoms": 0.5, "formation_energy_eV_per_atom": -2.456, "structure_is_by_analogy": true}, {"formula": "RbSc2F7", "space_group": "Cmmm", "share_of_atoms": 0.278, "formation_energy_eV_per_atom": -4.064, "structure_is_by_analogy": true}, {"formula": "RbZnF3", "space_group": "Pm-3m", "share_of_atoms": 0.139, "formation_energy_eV_per_atom": -2.817, "structure_is_by_analogy": true}, {"formula": "ZnF2", "space_group": "P4_2/mnm", "share_of_atoms": 0.083, "formation_energy_eV_per_atom": -2.591, "structure_is_from": "the Materials Project"}], "energy_above_that_mixture_meV_per_atom": 10}, "structure": {"cell": {"a": 7.232, "c": 18.575}, "sites": [["Rb", "6c", 0, 0, 0.3846], ["Zn", "9d", 0.5, 0, 0.5], ["Sc", "3a", 0, 0, 0], ["F", "18h", 0.1311, 0.8689, 0.1846], ["F", "18h", 0.135, 0.865, 0.9411]], "relaxed_in": "r²SCAN", "before_relaxation": {"source": "a calculated one from the Alexandria database", "space_group": "R-3m", "cell": {"a": 7.361, "c": 18.855}, "sites": [["Rb", "6c", 0, 0, 0.3817], ["Zn", "9d", 0.5, 0, 0.5], ["Sc", "3a", 0, 0, 0], ["F", "18h", 0.1318, 0.8682, 0.186], ["F", "18h", 0.1339, 0.8661, 0.9413]]}}, "notes_on_the_results": {"notes": ["Through its 6 F, Zn shares corners with 4 Zn (Zn–F–Zn 139°) and 2 Sc. Through its 6 F, Sc shares corners with 6 Zn. That count leaves out Rb.", "Weak moments appear on a coarse mesh of k-points, but the finest leaves only a net 0.23 μB in its cell of 18 atoms, which counts as a trace.", "Its Fermi level lies about 0.4 eV below a gap of about 5.5 eV, with 1 hole between them for every 18 atoms.", "By the formula's charges, its anions' p bands have holes, which r²SCAN tends to spread too far. A real crystal would probably trap those, on single anions or between two, and so have a gap."]}, "run_times": {"relaxation_and_ground_state": ["The learned potential PET-MAD, first guess at the structure, which DFT may not use (18 atoms): 19 s on 4 vCPUs (AMD EPYC).", "r²SCAN single point, 4 runs (18 atoms): from 7 s (4×4×4 k-mesh, light settings) to 14 s (50 k-points, spin-polarised) on 4 vCPUs (Intel Xeon), summing to 41 s.", "r²SCAN single point, 2 runs (18 atoms, 7×7×7 k-mesh): 8 s and 15 s (spin-polarised) on 16 vCPUs (AMD EPYC).", "r²SCAN relaxation (18 atoms, 5×5×5 k-mesh, spin-polarised, 6 steps): 10 s on 16 vCPUs (AMD EPYC).", "r²SCAN single point with band energies (18 atoms, 196 k-points, bands at 101 k-points): 14 s on 16 vCPUs (Intel Xeon).", "Together these used 17 vCPU-minutes."]}}